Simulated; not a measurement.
{"property": "how strain changes a hop's barrier", "host": "zinc-blende AlAs", "formula": "AlAs", "defect": "an interstitial Ni", "symbol": "Ni_i", "method": "Plane-wave PAW DFT, in a supercell of 256 sites with one k-point away from Γ, Gaussian smearing of 0.01 eV and no symmetry, at 0 K and without vibrations, dispersion or spin–orbit coupling. The starts are the lowest form and the highest saddle of the lowest path for long-range travel that a search with elastic bands had found in r²SCAN, without strain and with an older build. r²SCAN relaxed the atoms to 0.005 eV/Å without strain, and to 0.01 at each strain of the series. The saddle, to twice those forces, came from a minimum-mode search that tested its curvature and order once but not its ends, and was mostly followed by relaxations across that mode and our own Newton steps along it. HSE06 and PBEsol each moved the atoms again, without strain. Each method has its own lattice and elastic constants, and its cutoff's middle is 570 eV in r²SCAN, 390 eV in HSE06 and 390 eV in PBEsol. Each relaxed cell was searched for lower electronic states. A strained one starts from the unstrained structure and magnetic order, so another form may come lower under strain. Dipoles come from the stress less the perfect supercell's, averaged over the defect's own symmetry.", "known_error": "This kind missed its check against measurements. The main methods missed five measured migration volumes, all small, by 93% of their mean size on average. Only one was in a host with a gap, germanium, where r²SCAN has the right sign but over twice the size. No saddle's anisotropy was checked. A migration volume can depend on the supercell's size, mostly in oxides and Ge. In r²SCAN a larger supercell changed 13 of 77 migration volumes by over 10% and 0.5 Å³, with a median of 19% among those. Ten of them were among the 32 in oxides, and two among the five in Ge.", "definitions": "Strain and stress are positive in tension. The conventional cell's a lies along x and its b in the plane of x and y, and tensors are listed as xx, yy, zz, yz, xz and xy. The elastic dipole is minus the formation energy's slope in the strain, with the atoms' chemical potentials fixed. The relaxation volume is that energy's slope in the pressure, where 1 Å³ is 6.24 meV/GPa. It's the crystal's change of volume at a fixed number of sites. An atom's listed neighbours are only its nearest, and may leave out bonds that are over about a tenth longer. The barrier is the saddle's energy over the lowest form's, which needn't lie beside it, and leaves out the defect's formation. The migration dipole is the saddle's less the mean over the lowest form's orientations, and a positive migration volume means that pressure raises the barrier. Under biaxial strain the crystal is a film on the named plane with a free face, and under uniaxial stress a bar along the named direction with free sides, both by linear elasticity. Slopes are for the printed orientation under each equivalent plane or direction. The series takes at each sign the one that lowers the energy most, as if the defect could turn, and does so for the form and the saddle separately, so it gives the easiest copy of this hop, which needn't be enough for long-range travel. The barrier's slopes hold only while a strain splits the lowest form's orientations by less than kT.", "notes": ["This charge needn't be the stable one at a given Fermi level."], "host_crystal": {"space_group": "F-43m", "a_b_c_Å": {"r²SCAN": [5.679, 5.679, 5.679], "HSE06": [5.683, 5.683, 5.683], "PBEsol": [5.674, 5.674, 5.674]}, "volume_per_atom_Å3": {"r²SCAN": 22.89, "HSE06": 22.94, "PBEsol": 22.84}, "bulk_modulus_GPa": {"r²SCAN": 76, "HSE06": 76, "PBEsol": 72}, "elastic_constants_in_r²SCAN_GPa": {"C11": 116, "C12": 55, "C44": 58}, "band_gap_eV": {"r²SCAN": 1.81, "HSE06": 2.09, "PBEsol": 1.34}, "gap_under_pressure_meV_per_GPa": {"r²SCAN": -19.6, "HSE06": -21.4, "PBEsol": -23.3}}, "lowest_form": {"charge": 0, "net_spin_μB": 0, "structure_in_r²SCAN": {"point_group_within_0.04_Å": "3m", "in_words": "One Ni lies between the sites, with 3 As at 2.38 Å and 3 Al at 2.45 to 2.46 Å.", "nearest_atoms_Å": ["Ni 0.00 0.00 0.00", "As 1.99 -0.93 -0.93", "As -0.93 1.99 -0.93", "As -0.93 -0.93 1.99", "Al -2.36 0.48 0.48", "Al 0.48 -2.36 0.48", "Al 0.48 0.48 -2.36"]}, "Bader_charges_and_volumes_in_r²SCAN": "Ni -0.42 e and 16.6 Å³; the perfect host's Al +2.11 e and 7.2 Å³; the perfect host's As -2.11 e and 38.6 Å³", "elastic_dipole_eV": {"r²SCAN": [2.0, 2.0, 2.0, 0.9, 0.9, 0.9], "HSE06": [2.0, 2.0, 2.0, 0.7, 0.7, 0.7], "PBEsol": [1.4, 1.4, 1.4, 0.7, 0.7, 0.7]}, "relaxation_volume_Å3": {"r²SCAN": 4.3, "HSE06": 4.3, "PBEsol": 3.0}}, "saddle": {"charge": 0, "net_spin_μB": 0, "structure_in_r²SCAN": {"point_group_within_0.04_Å": "mm2", "in_words": "One Ni lies between the sites, with 2 Al at 2.38 Å, 1 As at 2.51 Å, 2 Al at 2.63 Å and 4 As at 2.84 Å.", "nearest_atoms_Å": ["Ni 0.00 0.00 0.00", "Al -1.47 -1.47 -1.14", "Al 1.48 1.48 -1.14", "As 0.00 0.00 -2.51", "Al 1.38 -1.38 1.76", "Al -1.38 1.38 1.76", "As -0.02 -2.82 0.33", "As -2.82 -0.02 0.33", "As 0.02 2.82 0.33", "As 2.82 0.02 0.33"]}, "Bader_charges_and_volumes_in_r²SCAN": "Ni -0.34 e and 15.3 Å³", "elastic_dipole_eV": {"r²SCAN": [0.8, 0.8, 2.1, 0.0, 0.0, 0.9], "HSE06": [0.8, 0.8, 1.8, 0.0, 0.0, 0.8], "PBEsol": [0.3, 0.3, 1.9, 0.0, 0.0, 1.0]}, "relaxation_volume_Å3": {"r²SCAN": 2.6, "HSE06": 2.3, "PBEsol": 1.8}}, "hop": {"largest_moves_between_its_ends": "Ni by (-1.8, 1.8, 0.0) Å", "barrier_eV": {"r²SCAN": 0.57, "HSE06": 0.49, "PBEsol": 0.49}, "migration_dipole_eV": {"r²SCAN": [-1.3, -1.3, 0.1, 0.0, 0.0, 0.9], "HSE06": [-1.3, -1.3, -0.3, 0.0, 0.0, 0.8], "PBEsol": [-1.1, -1.1, 0.5, 0.0, 0.0, 1.0]}, "migration_volume_Å3": {"r²SCAN": -1.7, "HSE06": -2.0, "PBEsol": -1.3}, "slopes_of_the_barrier": {"meV_per_%_of_biaxial_strain": {"(0 0 1)": {"r²SCAN": 26, "HSE06": 23, "PBEsol": 27}, "(0 1 0), (1 0 0)": {"r²SCAN": 0, "HSE06": 3, "PBEsol": -5}}, "meV_per_%_of_strain_under_uniaxial_stress": {"[1 1 0]": {"r²SCAN": 4, "HSE06": 4, "PBEsol": 3}, "[1 -1 0]": {"r²SCAN": 22, "HSE06": 19, "PBEsol": 23}, "[1 0 -1], [0 1 1], [0 1 -1], [1 0 1]": {"r²SCAN": 0, "HSE06": 2, "PBEsol": -2}}}, "classical_rates_with_an_assumed_prefactor_of_1e13_per_s": {"at_400_°C": {"log10_of_hops_per_s": {"r²SCAN": 8.8, "HSE06": 9.3, "PBEsol": 9.3}, "factor_at_1_GPa_of_pressure": {"r²SCAN": 1.2, "HSE06": 1.2, "PBEsol": 1.1}, "range_of_the_methods_in_decades": 0.6}}}, "agreement_of_the_methods": "Each of the defect's volumes and slopes has 3 methods. Of the 5 that aren't close to zero, they agree on every sign, and their range is a median 30% of the largest size.", "series_in_r²SCAN": {"hydrostatic_pressure": {"volume_change_%": [-1.5, 0.0, 1.5], "pressure_GPa": [1.17, 0.0, -1.1], "lowest_form": {"change_in_formation_energy_meV": [31, 0, -30], "mean_distance_from_Ni_to_its_3_nearest_As_Å": [2.375, 2.381, 2.388]}, "saddle": {"change_in_formation_energy_meV": [19, 0, -17], "mean_distance_from_Ni_to_its_4_nearest_Al_Å": [2.494, 2.503, 2.513]}, "barrier_eV": [0.554, 0.566, 0.578]}, "biaxial_strain_on_(0 0 1)_unless_another_is_named": {"strain_%": [-2.0, -1.0, 0.0, 1.0, 2.0], "stress_GPa": [-2.55, -1.23, 0.0, 1.15, 2.24], "volume_change_per_unit_strain": 1.05, "lowest_form": {"change_in_formation_energy_meV": [41, 21, 0, -21, -42], "mean_distance_from_Ni_to_its_3_nearest_As_Å": [2.373, 2.377, 2.381, 2.386, 2.392]}, "saddle": {"plane": ["(0 0 1)", "(0 0 1)", null, "(0 1 0)", "(0 1 0)"], "change_in_formation_energy_meV": [-31, -11, 0, -34, -93], "mean_distance_from_Ni_to_its_4_nearest_Al_Å": [2.491, 2.498, 2.503, 2.511, 2.514]}, "barrier_eV": [0.494, 0.534, 0.566, 0.553, 0.515]}, "uniaxial_stress_along_[1 1 0]_unless_another_is_named": {"strain_%": [-1.0, 0.0, 1.0], "stress_GPa": [-1.2, 0.0, 1.15], "volume_change_per_unit_strain": 0.52, "lowest_form": {"direction": ["[1 -1 0]", null, "[1 1 0]"], "change_in_formation_energy_meV": [2, 0, -20], "mean_distance_from_Ni_to_its_3_nearest_As_Å": [2.376, 2.381, 2.381]}, "saddle": {"direction": ["[1 -1 0]", null, "[1 0 -1]"], "change_in_formation_energy_meV": [-14, 0, -16], "mean_distance_from_Ni_to_its_4_nearest_Al_Å": [2.501, 2.503, 2.508]}, "barrier_eV": [0.549, 0.566, 0.571]}}, "run_times": ["r²SCAN relaxation and search for lower states of the perfect supercell, in the DFT code (256 atoms): 209 s on 32 vCPUs (AMD EPYC).", "r²SCAN relaxation and search for lower states, in the DFT code (257 atoms): 1,090 s on 32 vCPUs (AMD EPYC 9755).", "r²SCAN relaxations and searches for lower states under strain of the perfect supercell, in the DFT code, 6 runs (256 atoms): 354 to 927 s each on 32 vCPUs (AMD EPYC).", "r²SCAN relaxations and searches for lower states under strain, in the DFT code (257 atoms): 7,684 s on 32 vCPUs (AMD EPYC 9755).", "r²SCAN saddle search and search for lower states, in the DFT code (257 atoms): 2,603 s on 32 vCPUs (Intel Xeon 6975P-C).", "r²SCAN saddle searches and searches for lower states under strain, in the DFT code (257 atoms): 7,637 s on 32 vCPUs (AMD EPYC 9755).", "HSE06 relaxation and search for lower states of the perfect supercell, in the DFT code (256 atoms): 62 s on one H200.", "HSE06 relaxation and search for lower states, in the DFT code (257 atoms): 94 s on one H100.", "HSE06 saddle search and search for lower states, in the DFT code (257 atoms): 99 s on one H100.", "PBEsol relaxation and search for lower states of the perfect supercell, in the DFT code (256 atoms): 256 s on 16 vCPUs (AMD EPYC).", "PBEsol relaxation and search for lower states, in the DFT code (257 atoms): 477 s on 16 vCPUs (Intel Xeon 6975P-C).", "PBEsol saddle search and search for lower states, in the DFT code (257 atoms): 496 s on 16 vCPUs (AMD EPYC 9755)."]}